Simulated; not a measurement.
{"material": "amorphous In₃₉Ga₃₂Sn₂₉ oxide", "family": "amorphous oxide semiconductors", "design": {"base": "In", "second": "Sn", "second_percent": 29, "third": "Ga", "third_percent": 32, "fourth": null, "fourth_percent": 0}, "nominal_atomic_percent": {"Ga": 12.1, "In": 14.74, "O": 62.19, "Sn": 10.96}, "method": "One cell of this glass, which learned potentials quenched from the melt and DFT then relaxed. One cell's values scatter about the glass's. Springs kept the hot anions from pairing. So fast a quench leaves more disorder than a real glass has, and the composition may really crystallise or unmix. VASP then calculated the cells in r²SCAN+rVV10 at one k-point, without spin. A cell counts as relaxed if no force is over 0.15 eV/Å. A learned potential proposes how the ions follow a strain or a field, and directions in which it slides are pinned. That can leave one cell's modulus a fifth too high. The moduli are Voigt's averages, an upper bound. Neighbours are counted within 1.32 times the cation's usual distance to its three nearest anions, and their means are over the cations. The mean bond length averages each kind of bond's median. The formation energy is from the elements' crystals and molecules, whose runs had their own cutoff and k-meshes, with no correction. The electrons' responses are plain r²SCAN's. ε∞ is from our DFT code, by perturbation theory on a 3×3×3 mesh, with the cells as VASP had relaxed them. The ions' part of κ is VASP's, with Born charges from a finite field at one k-point. The spectrum is VASP's, of independent electrons on a 3×3×3 mesh, with the empty bands raised by HSE06's shift. Tauc's line is fitted where α is 30,000 to 200,000 per cm, and no gap is given where it ends well below the cells' lowest transitions. The index is at 633 nm, from our DFT code's ε∞, with that spectrum's dispersion.", "check_against_measurements": {"summary": "Against measurements on dense films and bulk glasses of oxides and oxynitrides, this method's mean error, and its root-mean-square error in a change, were: density 1% low and 5% (45 cases); Young's modulus 18% low and 21% (29 cases); index 1% high and 3% (34 cases); dielectric constant κ 3% low and 37% (76 cases); Tauc gap 13% low and 23% (31 cases, and 1 with no value). Over amorphous materials of all sorts, they were 1% high and 2% for 50 bond lengths, and 1% high and 13% for 53 coordination numbers. No formation energy or thermal conductivity was compared. Those cases had ε∞ from VASP's finite field at one k-point, so the index and κ with our DFT code's ε∞ haven't been compared with measurements.", "properties": {"density": {"bar": "met", "least_change_taken_as_resolved": "12%"}, "Young's modulus": {"bar": "missed, with an error in a change of 21% (23% among films), against a bar of 11% and 64% for predicting no change", "least_change_taken_as_resolved": "26%"}, "refractive index": {"bar": "missed, with an error in a change of 4.1% among films, against a bar of 3.5% and 19% for predicting no change", "least_change_taken_as_resolved": "7%"}, "dielectric constant κ": {"bar": "missed, with an error in a change of 37% (45% among films), against a bar of 15% and 90% for predicting no change", "least_change_taken_as_resolved": "57%"}, "mean bond length": {"bar": "missed, with an error in a change of 2.7% among films, against a bar of 2% and 22% for predicting no change", "least_change_taken_as_resolved": "4%"}, "mean coordination number": {"bar": "missed, with an error in a change of 13% (15% among films), against a bar of 10% and 69% for predicting no change", "least_change_taken_as_resolved": "17%"}}}, "atoms_in_the_cell": {"Ga": 13, "In": 15, "O": 64, "Sn": 11}, "density_g_per_cm3": 6.265, "youngs_modulus_gpa": 115.998, "mean_coordination": 5.462, "mean_bond_length_angstrom": 2.067, "formation_energy_ev_per_atom": -1.833, "static_dielectric_constant": 15.79, "refractive_index": 2.088, "bulk_modulus_gpa": 105.698, "shear_modulus_gpa": 44.036, "electronic_dielectric_constant": 4.149, "hse06_gap_between_levels_at_gamma_ev": 2.382, "failures": [], "structure_from_the_learned_potential": {"cubic_cell_side_angstrom": 10.98, "positions_angstrom": {"Ga": [[0.419, 5.93, 3.691], [7.154, 9.628, 4.138], [7.256, 3.247, 10.213], [2.97, 1.398, 1.314], [2.613, 10.388, 6.374], [2.155, 8.575, 4.056], [1.388, 1.878, 8.286], [4.618, 1.181, 9.36], [2.184, 3.966, 2.243], [8.261, 6.623, 3.665], [2.945, 6.609, 1.309], [8.156, 7.184, 6.469], [2.143, 10.532, 9.829]], "In": [[6.183, 10.44, 6.841], [3.452, 4.012, 10.331], [4.422, 9.407, 2.129], [10.219, 9.266, 4.218], [6.049, 5.931, 0.832], [1.468, 2.508, 4.909], [4.398, 0.98, 4.137], [4.983, 7.96, 5.305], [6.262, 1.185, 1.121], [9.595, 1.373, 6.136], [0.832, 9.202, 1.254], [5.657, 5.692, 8.306], [0.022, 7.502, 6.722], [8.719, 3.98, 2.206], [8.363, 9.25, 1.199]], "O": [[10.225, 7.905, 0.736], [10.296, 10.269, 2.272], [1.241, 5.825, 1.947], [5.724, 8.519, 3.439], [7.293, 6.986, 8.111], [0.784, 1.082, 9.866], [3.204, 10.071, 3.858], [1.705, 8.751, 10.066], [3.48, 5.332, 8.689], [7.391, 5.772, 5.17], [5.206, 1.162, 7.604], [9.604, 5.878, 6.939], [10.816, 1.261, 4.417], [1.765, 3.08, 0.599], [9.975, 4.418, 0.466], [4.587, 0.572, 2.116], [6.969, 8.624, 5.832], [4.208, 2.086, 0.033], [5.407, 2.771, 4.968], [5.626, 4.606, 10.242], [0.454, 2.183, 6.77], [3.203, 7.11, 4.481], [0.24, 3.581, 9.065], [2.122, 10.842, 0.786], [3.209, 2.512, 8.583], [4.611, 7.443, 0.606], [1.088, 4.116, 3.693], [6.744, 9.831, 8.815], [0.556, 7.945, 3.336], [10.163, 6.376, 9.45], [6.116, 9.887, 0.769], [8.266, 2.771, 3.948], [10.078, 2.267, 1.744], [8.275, 8.438, 3.085], [9.701, 5.607, 3.133], [7.155, 3.082, 1.063], [9.447, 8.553, 7.627], [6.507, 1.444, 9.943], [8.997, 2.002, 9.973], [4.73, 6.253, 6.441], [7.302, 7.66, 10.801], [2.843, 3.903, 6.012], [5.96, 3.898, 7.224], [4.217, 9.507, 6.52], [9.432, 7.573, 5.125], [7.969, 4.54, 9.227], [4.089, 10.448, 9.847], [1.974, 7.265, 7.418], [7.275, 5.624, 2.365], [4.67, 7.702, 8.875], [0.913, 6.056, 5.454], [3.046, 1.233, 5.737], [9.034, 9.789, 10.249], [7.772, 0.189, 2.148], [1.954, 6.145, 10.66], [2.634, 8.305, 1.963], [2.002, 0.023, 8.001], [1.161, 9.334, 5.593], [8.782, 10.704, 4.658], [3.707, 4.909, 1.485], [2.819, 2.273, 2.971], [6.115, 0.032, 4.809], [8.201, 0.439, 7.313], [8.736, 3.229, 6.691]], "Sn": [[2.8, 5.888, 6.104], [7.167, 3.745, 5.482], [4.329, 2.761, 6.744], [10.798, 2.585, 10.857], [5.55, 8.905, 10.139], [9.617, 4.428, 8.2], [10.951, 6.112, 0.309], [2.764, 7.231, 9.194], [8.733, 7.829, 9.33], [8.159, 0.314, 9.257], [9.361, 0.994, 3.061]]}}, "structure_relaxed_by_dft": {"cubic_cell_side_angstrom": 10.953, "positions_angstrom": {"Ga": [[0.432, 5.911, 3.735], [7.152, 9.619, 4.166], [7.382, 3.129, 10.131], [2.974, 1.388, 1.293], [2.61, 10.319, 6.347], [2.172, 8.524, 4.038], [1.356, 1.804, 8.224], [4.604, 1.117, 9.348], [2.206, 3.971, 2.274], [8.229, 6.639, 3.645], [3.008, 6.614, 1.351], [8.139, 7.184, 6.467], [2.134, 10.475, 9.819]], "In": [[6.164, 10.404, 6.855], [3.229, 3.998, 10.066], [4.468, 9.349, 2.129], [10.222, 9.276, 4.214], [5.78, 5.477, 1.02], [1.468, 2.508, 4.894], [4.385, 0.96, 4.124], [4.974, 7.918, 5.309], [6.216, 1.22, 1.109], [9.538, 1.399, 6.086], [0.811, 9.171, 1.252], [5.748, 5.686, 8.293], [0.048, 7.517, 6.701], [8.703, 4.01, 2.192], [8.309, 9.249, 1.197]], "O": [[10.202, 7.856, 0.674], [10.265, 10.247, 2.255], [1.285, 5.824, 1.952], [5.744, 8.495, 3.47], [7.347, 7.018, 8.146], [0.765, 1.081, 9.846], [3.261, 10.013, 3.888], [1.657, 8.691, 10.086], [3.066, 5.331, 8.341], [7.368, 5.787, 5.164], [5.191, 1.164, 7.596], [9.578, 5.892, 6.915], [10.803, 1.261, 4.378], [1.762, 3.16, 0.571], [9.925, 4.423, 0.436], [4.568, 0.561, 2.101], [6.967, 8.62, 5.852], [4.162, 2.09, 10.938], [5.416, 2.765, 4.917], [5.269, 4.678, 10.112], [0.421, 2.181, 6.734], [3.189, 7.052, 4.523], [0.234, 3.59, 9.036], [2.069, 10.83, 0.785], [3.145, 2.489, 8.5], [4.72, 7.369, 0.746], [0.998, 4.071, 3.652], [6.719, 9.791, 8.828], [0.552, 7.899, 3.328], [10.242, 6.316, 9.408], [6.112, 9.88, 0.769], [8.25, 2.791, 3.922], [9.998, 2.271, 1.685], [8.283, 8.451, 3.088], [9.688, 5.638, 3.107], [7.01, 3.224, 0.996], [9.53, 8.602, 7.689], [6.516, 1.406, 9.925], [8.983, 2.014, 9.916], [4.783, 6.235, 6.469], [7.399, 7.716, 10.781], [2.9, 3.883, 5.858], [5.938, 3.876, 7.202], [4.228, 9.461, 6.552], [9.431, 7.596, 5.139], [7.856, 4.563, 9.186], [4.076, 10.346, 9.831], [2.044, 7.552, 7.311], [7.241, 5.6, 2.373], [4.646, 7.533, 8.98], [0.932, 5.989, 5.526], [3.031, 1.207, 5.73], [9.116, 9.84, 10.269], [7.749, 0.26, 2.11], [2.088, 6.055, 10.645], [2.636, 8.321, 1.958], [1.973, 10.921, 7.984], [1.132, 9.363, 5.518], [8.76, 10.709, 4.643], [3.773, 4.932, 1.721], [2.799, 2.255, 2.955], [6.106, 0.059, 4.824], [8.184, 0.448, 7.297], [8.697, 3.25, 6.683]], "Sn": [[2.819, 5.853, 6.237], [7.141, 3.762, 5.456], [4.321, 2.742, 6.69], [10.789, 2.597, 10.818], [5.617, 8.752, 10.173], [9.582, 4.463, 8.194], [0.038, 6.071, 0.323], [2.69, 7.229, 9.117], [8.838, 7.831, 9.365], [8.157, 0.263, 9.23], [9.346, 1.006, 3.038]]}}, "run_times": ["r²SCAN response to a field in our DFT code, 4 runs (98 to 103 atoms): 26 to 33 s each on one H100."]}